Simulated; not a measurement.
{"formula": "NaNiF3", "space_group": "Pnma", "property": "altermagnetism and spin splitting", "method": {"name": "r²SCAN+U (U = 2.4 eV on Ni)", "program": "dft", "known_error": "Its classing of a given order agreed with a second analysis for all 137 antiferromagnets in our tests, and r²SCAN overstated the largest splitting by 40% in the one metal that we set against photoemission (Yang et al., arXiv:2405.12575)."}, "notes": ["A mean splitting is over a k-mesh with points where symmetry allows no splitting, which in our tests made it typically 5% too low, and can hide most of a small one.", "The remaining notes are on the crystal's structure and ground state.", "In our tests on five chlorides and bromides, the gap in r²SCAN with a U was up to 1.5 eV too narrow. We have tested no fluoride, whose gap may be several eV too narrow.", "r²SCAN+U can choose the wrong magnetic order, or give one to a crystal that really has none."], "values": {"is_altermagnet": true, "largest_spin_moment_within_a_sphere_μB": 1.74, "wave_type": "d", "mean_splitting_in_the_top_1_eV_of_filled_states_eV": 0.008, "mean_splitting_in_the_bottom_1_eV_of_empty_states_eV": 0.003, "largest_splitting_in_those_filled_states_eV": 0.089, "is_clearly_below_other_sorts_of_order": true, "best_other_order_less_best_altermagnet_meV_per_magnetic_atom": 6.3}, "measured": ["Measured: ordered moment 2 μB (orthorhombic, for Ni, 4.2 K)."], "structure": {"cell": {"a": 5.539, "b": 7.652, "c": 5.325}, "sites": [["Na", "4c", 0.0622, 0.25, 0.4819], ["Ni", "4a", 0, 0, 0], ["F", "4c", 0.4633, 0.25, 0.6073], ["F", "8d", 0.1997, 0.5557, 0.6954]], "relaxed_in": "r²SCAN+U (U = 2.4 eV on Ni)", "starting_structure": "a measured one from the Crystallography Open Database"}, "ground_state": {"method": "r²SCAN+U", "program": "dft", "energy_above_hull_meV_per_atom": 0, "magnetic_order": "antiferromagnetic"}, "notes_on_the_results": {"notes": ["In the calculated order, spins are opposed in all of the Ni–Ni pairs at 3.83 Å and in all at 3.84 Å. The real crystal's pattern can be another.", "It is an altermagnet, of d-wave type. No translation or inversion takes one spin's atoms to the other's, but a twofold screw rotation does. So the two spins' bands are split, with a sign that changes across two surfaces through Γ. Of the orders that were searched, the best that isn't an altermagnet lies 6.3 meV per Ni higher. That compares the best order of each sort on the structure and k-points of the search's rougher runs, and so leaves out what each gains by relaxing. An order that alternates from cell to cell is no altermagnet. For each of the 7 distinct ways to double the cell, the one that is most like this order was also run, with no atom moved from this order's own relaxed structure. The lowest of those, which alternates across the (010) planes, lies 6.3 meV per Ni higher. The energy that is given for the best other order counts the lowest of the doubled cells too.", "The splittings leave out spin–orbit coupling, and are between each band and the same band of the other spin at its k-point. The largest splitting found in the top 1 eV of the filled states is 0.089 eV, between −1.07 and −0.99 eV from the valence top, at a point near k = (0, 0.25, 0.17). Bands are paired in order of energy, which understates a splitting where they cross. Here k is in the reciprocal axes of the conventional cell."]}, "run_times": {"this_property": ["r²SCAN+U single point, 8 runs (spin-polarised): from 16 s (20 atoms, 128 k-points) to 57 s (40 atoms, 64 k-points) on 16 vCPUs (AMD EPYC), summing to 5.7 min."]}}